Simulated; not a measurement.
{"formula": "Ba2Cu2SbO6", "space_group": "C2/m", "property": "magnetic ordering temperature, exchange couplings and magnons", "method": {"name": "r²SCAN linear response, with a classical Monte Carlo", "program": "The DFT code and UppASD 6.0.2"}, "notes": ["These values belong to the calculated collinear order, which may well not be the real one, and another order would have others.", "The spins are turned slightly, with all the electrons free to relax, and the energy is mapped on E = −Σ J e·e over pairs of unit vectors, so a positive J favours parallel spins.", "The response leaves out the U with which the crystal was relaxed.", "The Curie–Weiss temperature is much rougher than an ordering temperature, and can have the wrong sign where couplings compete.", "A coupling's neighbours are the number of such pairs that an atom of its first site has, on average.", "The values leave out spin–orbit coupling.", "The remaining notes are on the crystal's structure and ground state.", "r²SCAN+U can choose the wrong magnetic order, or give one to a crystal that really has none.", "With a U, an order of the d orbitals can distort a crystal far more than it really does."], "caution": "Some of these results are doubtful; see the notes after them.", "structure": {"cell": {"a": 10.343, "b": 5.808, "c": 6.253, "beta": 120.5}, "sites": [["Ba", "4i", 0.222, 0, 0.6885], ["Cu", "4i", 0.4305, 0, 0.2552], ["Sb", "2a", 0, 0, 0], ["O", "4i", 0.2199, 0, 0.1296], ["O", "8j", 0.0393, 0.2325, 0.2637]], "relaxed_in": "r²SCAN+U (U = 3 eV on Cu)", "starting_structure": "a calculated one from the Alexandria database"}, "values": {"curie_temperature_K": 38, "mean_field_temperature_K": 87, "curie_weiss_temperature_K": 87, "model_keeps_the_order": true, "magnon_bandwidth_meV": 182, "spin_wave_stiffness_meV_Å2": 140, "exchange_stiffness_pJ_per_m": 0.35, "mean_spins_with_what_they_induce_μB": {"Cu": 0.5}, "chief_couplings": [{"pair": "Cu–Cu", "distance_Å": 2.64, "neighbours": 1, "J_meV": 0.27}, {"pair": "Cu–Cu", "distance_Å": 4.11, "neighbours": 1, "J_meV": 0.4}, {"pair": "Cu–Cu", "distance_Å": 4.52, "neighbours": 2, "J_meV": 0.45}, {"pair": "Cu–Cu", "distance_Å": 5.81, "neighbours": 2, "J_meV": 10.3}, {"pair": "Cu–Cu", "distance_Å": 5.93, "neighbours": 4, "J_meV": 0.2}, {"pair": "Cu–Cu", "distance_Å": 7.79, "neighbours": 1, "J_meV": 0.9}]}, "ground_state": {"method": "r²SCAN+U", "program": "dft", "energy_above_hull_meV_per_atom": 69, "magnetic_order": "ferromagnetic", "kind_of_order_is_decided_in_this_method": false}, "notes_on_the_results": {"notes": ["An oxide or a halide without a gap is often a false metal, whose couplings can be far from the real crystal's.", "In this calculation it is a metal.", "All of one atom's couplings add up to: Cu +22.6 meV. The model fades them out between 12 and 24 Å, and each sum is of the faded ones, though the chief couplings are given whole.", "In the model this order is stable against every small turn, so no spiral, canting or other order lies lower.", "Moments this small change their size as they turn, which the model leaves out, so the temperatures may be wrong by a factor of two or more.", "The magnons are from linear spin-wave theory without anisotropy. Their stiffness is the geometric mean of three principal values that run from 27 to 1100 meV Å². The higher magnons would be broadened by the electrons' spin flips. The model holds these small moments at a fixed size, so its magnons may be far off.", "The response is on a k-mesh of 600 points, with a smearing of 0.1 eV.", "A metal's distant couplings converge slowly. In our test on 142 metals of up to 16 atoms, by the force theorem, a k-mesh 1.5 times as fine, with the couplings faded out by 36 Å, changed the mean-field temperature by a median 1%. It changed those stiffnesses and magnon speeds that we would give as values by a median 3%, and one in ten by over 14%, and it reversed the order's stability against small turns in 9 of the metals.", "The remaining notes are on the crystal's structure and ground state.", "The crystal's relaxation moved far from the starting structure.", "The crystal's relaxation began in space group R-3m with 11 atoms in the primitive cell, and didn't keep that symmetry.", "The magnetic order is undecided, since the lowest states are too close to rank with confidence.", "The ground state's Fermi level lies about 0.3 eV above a gap of about 0.4 eV, with 1 electron between them for every 11 atoms, and about 0.4 eV below a gap of about 0.8 eV, with 1 hole between them for every 11 atoms.", "The crystal comes out as a metal with its U, which suits insulators: a U favours moments, and an order of charges or orbitals that would open a gap can be missed."]}, "run_times": {"this_property": ["r²SCAN single point (11 atoms, 100 k-points, spin-polarised, light settings): 26 s on 4 vCPUs (Intel Xeon).", "r²SCAN single point with exchange couplings (11 atoms, 600 k-points, spin-polarised): 18 min on 8 vCPUs (Intel Xeon).", "UppASD, classical Heisenberg Monte Carlo temperature scan with the model's ground state and spin waves (2 spins and 706 couplings per cell, supercells of some thousands of spins): 4.5 min on 2 vCPUs (Intel Xeon).", "Together these used 2.5 vCPU-hours."]}}